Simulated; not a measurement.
{"formula": "Ac2SnCl2", "space_group": "P-3m1", "property": "effective masses", "method": {"name": "r²SCAN+rVV10 without spin–orbit coupling or phonons, as the bare bands' conductivity masses, averaged over each edge's carriers at 300 K", "program": "The DFT code and BoltzTraP2 26.3.1", "known_error": "In our tests against HSE06 with spin–orbit coupling, r²SCAN's mean masses were 8% off for the electrons of 12 semiconductors and 13% off for the holes of nine, which were mostly too light."}, "notes": ["A carrier's mass is the harmonic mean over directions.", "The distance to the next band is the least at one k-point, among the states within 0.1 eV of the edge.", "Spin–orbit coupling on its heavy atoms can change the masses markedly.", "Coordinates of k are in the reciprocal axes of the conventional cell."], "caution": "The crystal's structure or ground state is in some doubt; see the notes after the results.", "structure": {"cell": {"a": 4.877, "c": 8.165}, "sites": [["Ac", "2d", "1/3", "2/3", 0.223], ["Sn", "1a", 0, 0, 0], ["Cl", "2d", "1/3", "2/3", 0.6139]], "relaxed_in": "r²SCAN+rVV10", "starting_structure": "a calculated one from the Alexandria database"}, "values": {"electron_mass_mₑ": 0.4, "electron_masses_by_direction_mₑ": {"in the ab plane": 0.34, "along c": 0.6}, "electron_density_of_states_mass_mₑ": 1.0, "effective_density_of_conduction_states_at_300_K_per_cm3": 2.5e+19, "conduction_bottom_at": "M", "distance_to_the_next_conduction_band_eV": 1.63, "hole_mass_mₑ": 1.1, "hole_masses_by_direction_mₑ": {"in the ab plane": 0.79, "along c": 4.5}, "hole_density_of_states_mass_mₑ": 3.8, "effective_density_of_valence_states_at_300_K_per_cm3": 1.9e+20, "valence_top_at": "near k = (0.06, 0, 0.29)", "distance_to_the_next_valence_band_eV": 0.0}, "ground_state": {"method": "r²SCAN+rVV10", "program": "dft", "energy_above_hull_meV_per_atom": 12, "magnetic_order": "none"}, "notes_on_the_results": {"notes": ["The remaining notes are on the crystal's structure and ground state.", "At its size, the gap in r²SCAN+rVV10 is typically 20 to 40% too narrow, by our tests, and can be under half the real one."]}, "run_times": {"this_property": ["r²SCAN+rVV10 single point with band energies, 2 runs (5 atoms, 196 k-points): 24 s (bands at 1 k-point) and 41 s (bands at 44 k-points) on 4 vCPUs (Intel Xeon).", "r²SCAN+rVV10 single point with band energies, 5 runs (5 atoms, 196 k-points): from 14 s (bands at 203 k-points) to 19 s (bands at 253 k-points) on 16 vCPUs (Intel Xeon), summing to 84 s.", "BoltzTraP2, band interpolation and Boltzmann transport (5 atoms, 3 bands, 699 irreducible k-points): 35 s on 4 vCPUs (AMD EPYC).", "Together these used 29 vCPU-minutes."]}}